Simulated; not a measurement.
{"material": "amorphous Ge₃₄As₃₂Te₃₄", "nominal_atomic_percent": {"As": 32.0, "Ge": 34.0, "Te": 34.0}, "how_its_cells_were_made": "A learned potential (a NEP) cooled 6 melts of about 100 atoms (starting temperature 1200 K) at 0.7 K/ps, under 0.3 GPa, and another, PET-MAD, annealed them. VASP, in r²SCAN+rVV10 without spin, then relaxed each glass's atoms and volume at 0 K. The melts were cooled under a load, which was chosen to bring six trial glasses near their measured densities. So fast a quench leaves more disorder than a real glass has, and the composition may really crystallise or unmix.", "cells": 6, "density": {"method": "The volume that VASP's r²SCAN+rVV10 gave after the learned potential's quench.", "known_error": "It was about 4% under the measured density in 32 chalcogenide glasses and films.", "g_per_cm3": 5.2}, "thermal_conductivity": {"method": "Calculated by the harmonic theory of Allen and Feldman, in r²SCAN+rVV10 without spin, by our plane-wave PAW DFT code. That relaxed each cell's atoms again at its volume, to 0.003 eV/Å, and found its force constants by perturbation theory, at 300 eV and Γ. They were interpolated to 4×4×4 wavevectors, with the long-ranged forces of the Born charges. Those forces are left out in cells 2, 3, 4, 5 and 6, and the levels there are smeared by 0.05 eV. A mode's diffusivity sums its couplings to the others by the heat flux, and we gave that sum's delta function a Gaussian's standard deviation of 0.39 to 0.4 meV, which is four spacings of the lower half of the modes. The modes have Bose–Einstein statistics, and the structure is frozen at every temperature. Anharmonicity, the long free paths of sound waves, any electrons' heat and a film's interfaces are left out.", "known_error": "It usually reads low, and it failed its check on changes. For about 35 chalcogenide glasses and films at room temperature, it gave a median of about 0.75 of the measured value, and 0.6 to 1.15 for eight in ten. Most bulk selenides read about 0.7, as did Ge₂Sb₂Te₅, the best-measured film, while one laboratory's films and two Te-rich glasses mostly read high. It followed the changes among bulk Ge–Ga–Se glasses, but among like tellurides it did worse than assuming none. Other temperatures are unchecked, and many such glasses soften or crystallise below 600 K.", "numerical_tests": "In tests on about ten chalcogenide cells, another k-point moved the value at 300 K by up to 4%, and the recommended 500 eV by about 1% at most. Leaving out the Born charges' forces lowered it by 2 to 6%. VASP's force constants, with our own sum, gave 7% more in one cell. Twice the atoms moved GeSe₂'s by −1 ± 3%.", "at_300_k_w_per_m_k": 0.156, "its_standard_error_over_the_cells": 0.003, "by_cell_at_300_k_w_per_m_k": {"1": 0.146, "2": 0.164, "3": 0.165, "4": 0.157, "5": 0.155, "6": 0.149}, "thermal_diffusivity_at_300_k_mm2_per_s": 0.116, "by_temperature_w_per_m_k": {"100 K": 0.142, "150 K": 0.15, "200 K": 0.153, "250 K": 0.155, "300 K": 0.156, "400 K": 0.157, "500 K": 0.157, "600 K": 0.158}, "notes_on_the_results": {"cautions": ["Cell 5: Its response to a field was very uneven, or off by over 10% by the program's estimate, so it was run again without the field."]}}, "minimum_thermal_conductivity": {"method": "Cahill and Pohl's formula, for comparison, with the speeds of sound from Voigt's averages of VASP's r²SCAN+rVV10 elastic constants. For those a learned potential proposed how the ions follow a strain.", "known_error": "It reads high. For about 35 chalcogenides, the value at 300 K was a median 1.3 times the measured one, and 1.1 to 2.1 for eight in ten. Such cells' Young's moduli average about 14% under the measured ones, so the speeds are probably a little low.", "longitudinal_and_transverse_speeds_km_per_s": [2.62, 1.45], "at_300_k_w_per_m_k": 0.32, "at_high_temperature_w_per_m_k": 0.32}, "thermodynamics": {"method": "Our harmonic sums over the same r²SCAN+rVV10 modes of our DFT code, at constant volume.", "known_error": "They weren't checked against measurements. They leave out anharmonicity, expansion, the glass transition and the configurational entropy.", "heat_capacity_j_per_g_k": {"100 K": 0.196, "150 K": 0.23, "200 K": 0.246, "250 K": 0.255, "300 K": 0.259, "400 K": 0.264, "500 K": 0.267, "600 K": 0.268}, "vibrational_entropy_at_300_k_j_per_k_and_mole_of_atoms": 42.0, "zero_point_energy_mev_per_atom": 24.8}, "vibrations": {"method": "Our sums over the same harmonic r²SCAN+rVV10 modes and Allen–Feldman diffusivities of our DFT code, with the cells pooled. A participation ratio is 1 where all atoms share a mode's energy equally.", "known_error": "They weren't checked against measurements. In four cells of various glasses, VASP's wavenumbers agreed within about 5 cm⁻¹ (root mean square). So small a cell describes the lowest band poorly, and overstates a localised mode's participation ratio.", "columns": ["per cent of the modes", "their mean diffusivity in mm²/s", "per cent of the conductivity at 300 K", "their mean participation ratio at Γ", "per cent of the infrared intensity at Γ, by the Born charges of cell 1"], "by_wavenumber_per_cm": {"0 to 20": [1.7, 0.572, 8.7, 0.3, 0.3], "20 to 40": [8.1, 0.311, 22.8, 0.37, 2.6], "40 to 60": [12.0, 0.225, 24.3, 0.4, 4.5], "60 to 80": [12.3, 0.171, 18.9, 0.45, 5.4], "80 to 100": [10.0, 0.119, 10.6, 0.45, 6.1], "100 to 120": [6.1, 0.074, 3.9, 0.33, 4.6], "120 to 140": [5.0, 0.04, 1.7, 0.2, 4.3], "140 to 160": [5.2, 0.033, 1.5, 0.18, 10.0], "160 to 180": [5.9, 0.026, 1.3, 0.14, 11.3], "180 to 200": [6.6, 0.024, 1.3, 0.15, 12.2], "200 to 220": [8.3, 0.026, 1.8, 0.16, 11.8], "220 to 240": [8.7, 0.027, 1.9, 0.17, 12.8], "240 to 260": [6.6, 0.021, 1.1, 0.14, 8.5], "260 to 280": [3.2, 0.008, 0.2, 0.06, 5.3], "280 to 300": [0.3, 0.003, 0.0, 0.03, 0.3]}}, "run_times": ["r²SCAN+rVV10 relaxation, perturbation theory with a field and Allen–Feldman sums in our DFT code, 2 runs (100 atoms): 981 to 1,006 s each on 16 vCPUs (AMD EPYC).", "r²SCAN+rVV10 relaxation, perturbation theory and Allen–Feldman sums in our DFT code, 5 runs (100 atoms): 882 to 1,016 s each on 16 vCPUs (AMD EPYC)."]}